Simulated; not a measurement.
{"film": "amorphous InGaZnO₄ of low density (4.75 g/cm³)", "defect": "one added Cl", "series": "Added Cl atoms in amorphous InGaZnO₄ of low density (4.75 g/cm³), from site to site", "method": "Plane-wave PAW DFT in our DFT code, at the one k-point (¼, ¼, ¼) and at the film's own fixed lattice. r²SCAN found the structures, with the middle of a smooth cutoff at 330 eV in the searches and then at 540 eV. HSE06, DD-PBE0 and HISS are single points at those structures, at 510 eV. DD-PBE0 has 1/ε∞ = 0.337 of exact exchange, by the film's calculated ε∞, and HISS is a double range-separated hybrid. An even number of electrons was relaxed without spin, and then tested for a lower magnetic state in r²SCAN, but not in the hybrids. \"HSE06, relaxed\" is no single point, but has each structure converged again in HSE06. At each charge DFT relaxed starting structures about the site. Where a first round of those gave a form of the wanted sort, with an even number of electrons, a learned potential proposed more. The lowest form of that sort was taken, which needn't be the lowest in the cell. Where hops were searched, it then settled, step by step, into any lower minimum that it reaches with its charge kept, either over less than 0.2 eV or, if that minimum is no hop away, by a way no higher than its lowest hop. The film wasn't annealed about it. Only the ion Cl⁻ was searched, between the film's atoms or in the place of an O that it pushes out. The first starts lay within about 3.5 Å of the chosen O, and were followed wherever they relaxed to. A formation energy has the Fermi level at the same method's conduction edge, counts Cl from ½Cl₂ at rest, and has Kumagai and Oba's correction for a charge's images. The edges are from a 2×2×2 mesh through Γ. Electrons that spread over more than a quarter of the atoms are the band's, and give no value. Atoms' charges and spins, lengths and harmonic wavenumbers are r²SCAN's, the last with all but the defect's own atoms held. A free energy adds the ideal gases, those atoms' modes and an O₂'s spin states, less the chosen O's three modes for each O of the film that those atoms include or replace, and no other change in the film's vibrations or edges. To see whether the glass itself had relaxed, each of r²SCAN's forms was undone and relaxed, which can miss a gain. A form one hop away wasn't, and may include one. It's the end of a hop that was recorded, and others may end lower. In, Ga and Zn count as bonded to O, F or N within 2.65, 2.35 and 2.5 Å, and to Cl within 0.35 more. Two anions are bonded within 2.1 Å, or 2.3 with Cl. A metal's count of O leaves out an added O₂. Its bond to O is broken or made if it passes that length by 0.15 Å on both sides. Coordinates are in Å from the middle of the defect's anions, or from the O that has most of a lone hole, as are a form's distances to the chosen site and to other forms. The film's change leaves out any atom that is added or taken out, with its bonds.", "film's_making": "The film is modelled by 8 cubic, periodic and stoichiometric cells of 168 atoms, with no surface and no hydrogen of their own. A learned potential cooled each from a melt, at 10 K/ps from 1,900 to 700 K, in a swollen box that it then released, which left it less dense, with wider voids. r²SCAN relaxed the cells to zero pressure, though a cube keeps a shear stress of about 1 GPa, and aged them: it put a vacancy (neutral, and +2) or a proton at each O, or a hydride beside each metal atom, relaxed, undid that and relaxed again, and kept any form that was over 0.04 eV lower with no O–O or metal–metal bond. A wider search can still find lower ones. A sputtered or ALD film isn't made so, and its structure may differ.", "known_errors": "At 30 sites of ten such defects in three compositions, r²SCAN's search was repeated with up to twice the starts and other random shakes. Of their 55 forms, 51 kept their energy within 0.05 eV. The other four differed by 0.3 to 0.5 eV (20 to 35% of r²SCAN's mean gap), two each way, so a search can miss a lower form. In cells four times as large, relaxed again in r²SCAN at the lower cutoff and with no new search, 55 formation energies moved by 0.13 eV, and 39 levels by 0.12 (root mean squares; both about 9% of that gap). Those of charged added O, of two holes and of two trapped electrons moved by up to 0.5. At the same structures, 16 r²SCAN levels differed in VASP by 0.04 eV, and 47 formation energies by 0.08 (root mean squares; 3 and 6% of that gap).", "lab_check": "No energy or level of this defect in an amorphous film was compared with a measurement, so those and their trends with composition are unchecked. In crystals, the enthalpies of making ZnCl₂, GaCl₃ and InCl₃ from their metals' oxides and Cl₂, with O₂ given off, were compared with measured ones, at 298 K and with r²SCAN's harmonic modes. HSE06's were 0.06 eV off for each Cl (a root mean square; 25% of these small enthalpies), within our bar of 0.2 eV, r²SCAN's 28%, DD-PBE0's 24% and HISS's 9%. HSE06's changes between metals were off by 12% of the measured changes, within our bar of 50%. None has dispersion, which would lower these open crystals, so errors may cancel there. HSE06's gap of amorphous InGaZnO₄ is 21% under measured ones, and DD-PBE0's and HISS's are 8 to 9% over.", "cell": {"atoms": "In24 Ga24 Zn24 O96", "side_Å": 13.92, "film's_density_g/cm³": 4.75}, "site": "cell 1, site 149, an O that was chosen at random, apart from its cell's others", "cell's_gap_eV": {"r²SCAN": 1.61, "HSE06": 2.76, "DD-PBE0": 4.31, "HISS": 3.64, "HSE06, relaxed": 2.82}, "calculated_static_permittivity_in_the_correction": 8.0, "charges": [{"charge": "−1", "starting_structures": "45", "it_is": "a chloride ion", "its_anions": [{"atom": "Cl", "its_metals_(and_how_many_O_each_has)": "Zn at 2.31 Å (3 O), Zn at 2.41 Å (3 O)", "Bader_charge_e": -0.66}], "from_the_chosen_site_Å": 7.37, "film's_change": {"furthest_move": "Zn by 0.55 Å", "move_over_0.5_Å": "1 Zn"}, "atoms_within_3.5_Å_xyz": "Cl 0.00 0.00 0.00; Zn 1.02 -2.05 0.36; Zn -0.18 -0.23 2.39; O 1.08 -1.76 2.28; O -2.06 0.35 2.79; O -0.28 -3.48 0.08", "its_own_atoms'_wavenumbers_cm⁻¹": [241, 159, 74], "formation_energy_eV": {"r²SCAN": -2.06, "HSE06": -2.12, "DD-PBE0": -2.78, "HISS": -2.5, "HSE06, relaxed": -2.16}, "of_which_the_images'_correction_in_r²SCAN_eV": 0.18, "to_add_for_a_free_energy_eV": {"against": "1 bar of Cl₂", "100 °C": 0.31}}], "notes": ["At charge −1, this is the form into which it settled while its hops were searched, 0.19 eV under the first search's lowest in r²SCAN."], "note_on_the_runs": "A run of rough relaxations has up to four, with the time of all and the steps of the longest.", "run_times": ["rough r²SCAN relaxations of a search, in our DFT code, 14 runs (168 to 169 atoms): 136 to 1,456 s each on 4 vCPUs (AMD EPYC, Intel Xeon).", "relaxations with a learned potential, and not DFT (169 atoms): 6 s on one shared H100.", "r²SCAN relaxation and single point, in our DFT code, 2 runs (169 atoms): 320 to 855 s each on 8 vCPUs (Intel Xeon).", "single points in HSE06, DD-PBE0, HISS, with the search for lower states, in our DFT code, 2 runs (169 atoms): 44 to 49 s each on one H100.", "HSE06 relaxation and single point, in our DFT code, 2 runs (169 atoms): 24 to 25 s each on one H100.", "r²SCAN force constants by finite differences, in our DFT code, 3 runs (168 to 169 atoms): 282 to 292 s each on 8 vCPUs (AMD EPYC, AMD EPYC 9755).", "the molecule Cl₂ in each method, with its modes, in our DFT code (2 atoms): 190 s on 8 vCPUs (Intel Xeon).", "rough r²SCAN relaxations of a search, in our DFT code (168 atoms): 8 s on one H200.", "r²SCAN relaxation and single point, in our DFT code (168 atoms): 14 s on one H200.", "single points in HSE06, DD-PBE0, HISS, with the search for lower states, in our DFT code (168 atoms): 44 s on one H200.", "HSE06 relaxation and single point, in our DFT code (168 atoms): 23 s on one H200.", "single points in r²SCAN, HSE06, DD-PBE0, HISS, with the search for lower states, in our DFT code (168 atoms): 162 s on one H200.", "single points in HSE06, with the search for lower states, in our DFT code (168 atoms): 43 s on one H200."]}